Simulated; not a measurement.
{"title": "The residual resistivity of Al2La (C15) with Al on sites of La, 5.9 for each 100 of all its sites, which is 18% of its La sites", "composition, at.%": {"La": 27.5, "Al": 72.5}, "the perfect crystal": "Al2La (C15), Fd-3m (227)", "series": ["The residual resistivity of Al2La (C15) with Al on sites of La", "The residual resistivity of Al2La (C15) with defects, about 6 for each 100 of all the crystal's sites", "The residual resistivity of aluminides with Al on sites of the other element, about 6 for each 100 of all the crystal's sites"], "method": "The Kubo–Greenwood formula, summed by our own script on the levels and velocities of plane-wave PAW DFT in VASP 6.6.1, in r²SCAN, PBEsol and LDA, all on structures that PBEsol relaxed at 400 eV on 2×2×2 k-points. Each method has one self-consistent run on each cell, on 8 other inequivalent k-points, at 400 eV, with a Gaussian smearing of 0.1 eV and the PBE PAW datasets Al and La. The runs have no spin, and no moments were tried. A periodic cell conducts perfectly by itself, so each one's conductivity, as a mean over directions, was summed with an added scattering rate η of 0.1 to 0.5 eV (a Lorentzian's half width), and fitted to 1/(ρ + aη) + cη. The result is the cells' mean ρ, and the extrapolation is our own. The atoms are at rest, so it leaves out phonons, as well as grain boundaries, surfaces, spin–orbit coupling and localisation beyond the cell.", "structures found by": "Three supercells of different shapes each had 68 La and 136 Al sites. In each, 12 random La atoms were replaced by Al. Each cell was shaken and relaxed on the learned potential PET-MAD, and PBEsol then relaxed its atoms and its cell. The disorder is frozen in, and wasn't annealed. We didn't calculate whether the crystal would hold so much, or would hold it in this form, so a real film may instead have other defects, clusters or a second phase.", "our tests": "We compared about 680 of our results with about 3 defects for each 100 sites, in PBEsol, with the dilute limit by another method and program, which they needn't match exactly. In hosts with ample carriers, about 530 defects with no spin gave a median of 0.99 times that limit, with four fifths between 0.78 and 1.22 times, and all between 0.3 and 2.5. Another 70 weak scatterers, whose limit is under 5 µΩ·cm, gave 0.8 to 2.3 times, and 34 that were run with spin 0.2 to 1.9. In semimetals and other hosts with few carriers, 46 gave 0.1 to 3.3 times. That leaves out the cases that we call unresolved and ten whose guests lay in another place, and no larger amount was compared. The functionals share these errors, so their spread is no bound on them.", "lab check": "This method narrowly passed its lab check on crystals. r²SCAN (or PBEsol, for three with moments) was off by a factor of 1.32 on average, where our limit for passing is 1.35, against the measured residual resistivities of 21 crystals with 2 to 26% of vacancies or solutes. It gave 0.6 to 1.3 times the measured value, but 3.5 times for one nitride whose perfect crystal is unstable. It put in the right order all ten pairs that differ only in amount, and whose measured values differ by over 20%. None had interstitials or exchanged atoms, and none was of NiAl, TiN, Ru, Mo, Rh or Ir.", "doubts": ["Some of these results are doubtful; see the notes after them."], "results": {"r²SCAN": {"the residual resistivity, in µΩ·cm": 93.8, "the same from each cell alone, µΩ·cm": [94.4, 101, 86.2], "the same from η of 0.2 to 0.6 eV, µΩ·cm": 96.8, "the same for the perfect crystal, which should give zero, µΩ·cm": 8.1, "states at the Fermi level, per eV and atom": 0.59, "the perfect crystal's states there": 0.59}, "PBEsol": {"the residual resistivity, in µΩ·cm": 91.7, "the same from each cell alone, µΩ·cm": [92.0, 98.0, 85.0], "the same from η of 0.2 to 0.6 eV, µΩ·cm": 94.9, "the same for the perfect crystal, which should give zero, µΩ·cm": 9.8, "states at the Fermi level, per eV and atom": 0.64, "the perfect crystal's states there": 0.66}, "LDA": {"the residual resistivity, in µΩ·cm": 90.8, "the same from each cell alone, µΩ·cm": [90.7, 97.2, 84.3], "the same from η of 0.2 to 0.6 eV, µΩ·cm": 93.9, "the same for the perfect crystal, which should give zero, µΩ·cm": 10.1, "states at the Fermi level, per eV and atom": 0.65, "the perfect crystal's states there": 0.67}}, "the methods' range, as % of their mean": 3, "the resistivity over the number of defects for each 100 of all the sites, µΩ·cm": {"r²SCAN": 16, "PBEsol": 16, "LDA": 15}, "each element's rough share of the states at the Fermi level within the atoms' spheres, in r²SCAN, %": {"La": 66, "Al": 34}, "the relaxed cells, in PBEsol": {"density, g/cm³": 4.51, "the perfect crystal's density, g/cm³": 4.89, "swelling over the perfect crystal with as many sites, % by volume (unsure by 0.5 points or more)": -2.5, "the largest principal strain of any cell against the perfect crystal, at equal volumes, % (unsure by up to 2 points)": 0.9, "rms move of the atoms from their sites, Å": 0.16, "shortest and typical distance from an atom of the first element to the nearest of the second, Å": {"La–La": [3.38, 3.48], "La–Al": [3.13, 3.23], "Al–Al": [2.67, 2.79]}}, "the first cell": {"vectors, Å": [[3.967, -11.972, 7.988], [-12.028, -8.057, -4.044], [7.898, -7.983, -15.961]], "atoms, Å": [["Al", 0.88, -15.03, -14.93], ["Al", 0.86, -12.98, -12.97], ["Al", 2.88, -15.01, -12.95], ["Al", 2.81, -12.98, -14.94], ["Al", -3.81, -16.07, -15.71], ["Al", 4.8, -11.04, -14.97], ["Al", 4.82, -9.05, -12.96], ["Al", 6.8, -11.01, -12.99], ["Al", 6.82, -9.06, -14.99], ["Al", 3.66, -15.51, -8.4], ["Al", 0.89, -19.08, -10.97], ["Al", 0.91, -17.0, -9.07], ["Al", 2.9, -19.07, -9.07], ["Al", 2.89, -16.9, -10.92], ["Al", 4.86, -14.94, -10.98], ["Al", 4.92, -12.92, -9.02], ["Al", 6.88, -14.98, -9.0], ["Al", 6.87, -12.96, -10.99], ["Al", 1.72, -14.2, -10.0], ["Al", -3.13, -19.02, -15.01], ["Al", -3.07, -17.0, -13.02], ["Al", -1.09, -19.06, -12.99], ["Al", -1.12, -17.04, -14.97], ["Al", 0.83, -22.98, -6.93], ["Al", 0.89, -20.99, -5.0], ["Al", -1.11, -11.01, -12.96], ["Al", 2.92, -21.0, -6.99], ["Al", 4.95, -19.07, -6.96], ["Al", 4.96, -17.0, -4.97], ["Al", 6.95, -18.97, -4.92], ["Al", 6.95, -17.04, -6.93], ["Al", 8.91, -15.01, -6.94], ["Al", -3.12, -21.01, -9.02], ["Al", -1.1, -23.02, -8.96], ["Al", -1.1, -21.06, -10.99], ["Al", 1.82, -9.87, -6.29], ["Al", -3.04, -15.01, -11.02], ["Al", -2.98, -13.02, -8.93], ["Al", -1.02, -15.0, -9.04], ["Al", -1.08, -13.02, -10.99], ["Al", -6.27, -14.31, -9.72], ["Al", 0.9, -10.99, -10.99], ["Al", 0.97, -8.99, -9.0], ["Al", 2.97, -10.91, -8.94], ["Al", 2.94, -8.97, -10.92], ["Al", 4.92, -6.94, -10.88], ["Al", -7.16, -12.94, -13.0], ["Al", -5.04, -15.02, -13.07], ["Al", -5.11, -12.97, -14.91], ["Al", -3.06, -18.95, -7.06], ["Al", -3.04, -16.96, -5.08], ["Al", -1.0, -18.93, -5.09], ["Al", -1.01, -16.97, -7.08], ["Al", 0.96, -14.96, -7.11], ["Al", 0.88, -13.01, -5.05], ["Al", 2.88, -14.92, -5.04], ["Al", 2.92, -12.98, -7.11], ["Al", -1.99, -13.95, -6.12], ["Al", 4.98, -10.91, -7.03], ["Al", 5.03, -8.93, -4.95], ["Al", -5.1, -19.0, -9.05], ["Al", -5.05, -16.97, -11.01], ["Al", 6.04, -14.12, 1.85], ["Al", 0.93, -18.96, -3.08], ["Al", 0.89, -16.99, -1.07], ["Al", -1.05, -6.99, -9.04], ["Al", 2.91, -16.97, -3.06], ["Al", -4.5, -20.26, -3.72], ["Al", 4.88, -14.93, -3.06], ["Al", 4.88, -12.94, -1.08], ["Al", 6.84, -14.88, -1.01], ["Al", 6.84, -12.95, -3.08], ["Al", -2.97, -11.06, -6.97], ["Al", -3.01, -9.01, -5.04], ["Al", -1.01, -11.05, -5.06], ["Al", -1.0, -9.02, -7.03], ["Al", 0.98, -6.99, -6.99], ["Al", 0.97, -4.99, -5.02], ["Al", 2.99, -6.96, -4.99], ["Al", 2.93, -4.9, -6.98], ["Al", -3.24, -22.84, -3.0], ["Al", -3.04, -21.02, -0.95], ["Al", -5.02, -11.0, -8.92], ["Al", -1.07, -21.02, -2.97], ["Al", -3.06, -15.05, -3.06], ["Al", -3.07, -13.03, -1.02], ["Al", -1.12, -15.04, -1.04], ["Al", -1.11, -13.04, -3.09], ["Al", 0.91, -11.0, -3.04], ["Al", 0.94, -9.01, -1.06], ["Al", 2.94, -10.97, -1.06], ["Al", 3.0, -8.95, -3.0], ["Al", -3.62, -12.42, -4.37], ["Al", -7.02, -15.02, -7.02], ["Al", -7.07, -13.05, -5.07], ["Al", -5.0, -15.0, -5.05], ["Al", -4.98, -13.05, -7.02], ["Al", -3.06, -19.04, 0.99], ["Al", -3.09, -17.0, 2.99], ["Al", -5.06, -7.02, -4.98], ["Al", -1.1, -17.0, 0.98], ["Al", 0.91, -15.0, 0.98], ["Al", 0.93, -12.99, 2.98], ["Al", 2.92, -15.03, 2.97], ["Al", 2.94, -12.98, 0.94], ["Al", 4.97, -11.05, 0.96], ["Al", -7.05, -17.05, -1.08], ["Al", -5.06, -19.11, -1.06], ["Al", -5.07, -17.03, -3.04], ["Al", -7.12, -10.98, -2.98], ["Al", -7.09, -9.0, -0.97], ["Al", -5.08, -11.0, -0.99], ["Al", -5.11, -8.95, -2.95], ["Al", -3.08, -7.04, -3.01], ["Al", -3.09, -5.05, -1.02], ["Al", -1.06, -7.06, -1.07], ["Al", -1.05, -5.06, -3.02], ["Al", 0.99, -3.05, -3.02], ["Al", -11.06, -9.1, -5.07], ["Al", -9.04, -11.05, -5.04], ["Al", -8.99, -9.09, -7.03], ["Al", 4.04, -20.1, -11.61], ["Al", -7.07, -15.05, 0.92], ["Al", 0.85, -21.08, -13.0], ["Al", -5.1, -15.03, 2.95], ["Al", -5.08, -13.05, 0.95], ["Al", -3.03, -11.01, 0.96], ["Al", 4.91, -16.98, -12.96], ["Al", -1.06, -10.97, 3.0], ["Al", -1.05, -9.01, 0.94], ["Al", 0.97, -7.02, 0.97], ["Al", 8.86, -12.98, -12.97], ["Al", -9.04, -15.04, -1.07], ["Al", -9.05, -13.03, -3.05], ["Al", 4.84, -22.94, -11.0], ["Al", 4.89, -21.0, -8.93], ["Al", 2.83, -10.99, -16.93], ["Al", -1.08, -12.96, 5.0], ["Al", 0.95, -11.01, 4.98], ["Al", 8.86, -17.02, -8.95], ["Al", 10.84, -19.02, -8.99], ["Al", 2.96, -9.04, 4.97], ["Al", 0.09, -11.67, -15.55], ["Al", 1.92, -10.07, -14.12], ["Al", -3.16, -15.07, -19.03], ["Al", 0.86, -25.01, -8.99], ["Al", -1.27, -15.08, -16.96], ["Al", 2.77, -25.01, -11.05], ["La", 3.72, -12.0, -11.96], ["La", 5.97, -9.87, -10.04], ["La", -2.04, -13.91, -14.05], ["La", 5.76, -14.09, -6.15], ["La", -4.08, -20.07, -12.04], ["La", -2.11, -17.98, -10.02], ["La", -0.04, -16.05, -12.02], ["La", 3.98, -20.04, -4.1], ["La", 5.91, -17.96, -1.95], ["La", 7.92, -15.93, -3.99], ["La", -2.27, -21.79, -5.84], ["La", -0.07, -20.03, -8.02], ["La", 2.12, -17.81, -6.2], ["La", 0.03, -12.05, -7.99], ["La", 4.0, -7.91, -7.85], ["La", -4.29, -12.15, -11.84], ["La", -2.04, -10.05, -9.97], ["La", -0.13, -15.95, -4.13], ["La", 1.87, -13.95, -2.05], ["La", 3.81, -11.83, -4.19], ["La", -5.96, -18.11, -5.97], ["La", -4.01, -15.9, -8.0], ["La", 3.93, -15.89, -0.02], ["La", -2.2, -18.15, -2.17], ["La", 0.03, -8.1, -4.1], ["La", 1.97, -5.99, -2.05], ["La", -8.01, -12.02, -8.14], ["La", -5.88, -10.19, -5.85], ["La", -4.03, -7.99, -8.0], ["La", -2.0, -6.01, -6.03], ["La", -0.12, -12.0, -0.03], ["La", 1.98, -10.01, 1.95], ["La", -8.01, -16.03, -4.03], ["La", -5.93, -13.88, -2.2], ["La", -2.19, -10.15, -2.19], ["La", -0.12, -15.99, 4.0], ["La", 1.94, -14.05, 5.95], ["La", 4.04, -12.14, 3.86], ["La", -6.09, -18.09, 1.89], ["La", -4.1, -16.02, -0.04], ["La", -2.14, -13.91, 2.05], ["La", -4.07, -8.05, 0.0], ["La", 5.84, -13.98, -14.01], ["La", -0.05, -4.04, 0.0], ["La", -2.3, -17.98, -17.94], ["La", -8.07, -8.02, -3.99], ["La", -6.26, -5.87, -1.82], ["La", 5.71, -17.88, -9.86], ["La", 7.86, -16.0, -11.97], ["La", -2.16, -22.06, -14.02], ["La", -8.03, -12.03, -0.04], ["La", 2.03, -18.13, -13.8], ["La", 7.81, -20.04, -7.92], ["La", 10.0, -18.14, -5.78], ["La", -0.15, -24.07, -11.98], ["La", 2.02, -22.09, -9.91]]}, "notes_on_the_results": {"doubts": ["The perfect crystal should give zero, but gives 9.8 µΩ·cm in PBEsol and 10 µΩ·cm in LDA, as the fit can take low transitions between a crystal's own bands for scattering. This value may be too high by about as much."]}, "run_times": ["relaxations with the learned potential PET-MAD, and not DFT, 4 runs (204 atoms): 27 to 57 s each on 4 vCPUs (AMD EPYC, Intel Xeon).", "PBEsol relaxation, in VASP, 8 runs (204 atoms): 959 to 10,600 s each on 32 vCPUs (AMD EPYC, Intel Xeon).", "r²SCAN single point with optical matrix elements, in VASP, 6 runs (204 atoms): 5,657 to 17,131 s each on 32 vCPUs (AMD EPYC, Intel Xeon).", "PBEsol single point with optical matrix elements, in VASP, 6 runs (204 atoms): 3,843 to 5,635 s each on 32 vCPUs (AMD EPYC).", "LDA single point with optical matrix elements, in VASP, 6 runs (204 atoms): 1,973 to 3,683 s each on 32 vCPUs (AMD EPYC, Intel Xeon).", "single point with optical matrix elements, in VASP, with no result as it passed its time limit: 36,004 s on 32 vCPUs (AMD EPYC)."]}